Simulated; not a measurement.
{"formula": "C7H8AgN5O3", "space_group": "P-1", "property": "electric field gradients and quadrupole couplings", "method": {"name": "r²SCAN+rVV10", "program": "dft", "known_error": "In our tests on 74 crystals, 83 quadrupole couplings of various elements lay typically 10% from the measured ones, and within 25% four times in five, though small ones can be far off."}, "notes": ["The gradients are for atoms at rest. Vzz is the tensor's principal value of largest size. A coupling is the size of eQVzz/h, for the isotope's tabulated quadrupole moment Q (Stone, IAEA, INDC(NDS)-0833, 2021). A site's number counts its element's sites in the structure's order.", "Our tests had no ²H, and no ¹⁴N in a molecule. Where water or a CH₃, NH₃ or NH₄ group turns, a measured coupling is an average, and can be far smaller.", "The remaining notes are on the crystal's structure and ground state.", "r²SCAN+rVV10 puts Cu's and Ag's filled d levels too high, so such a compound's gap is typically 0.6 to 1.1 eV too narrow, and can close."], "caution": "Some of these results are doubtful; see the notes after them.", "values": {"sites": {"Ag": {"Vzz_1e21_V_per_m2": -16.9, "asymmetry": 0.57}, "C1": {"Vzz_1e21_V_per_m2": -1.65, "asymmetry": 0.12}, "C2": {"Vzz_1e21_V_per_m2": 1.99, "asymmetry": 0.42}, "C3": {"Vzz_1e21_V_per_m2": -3.92, "asymmetry": 0.61}, "C4": {"Vzz_1e21_V_per_m2": 3.66, "asymmetry": 0.67}, "C5": {"Vzz_1e21_V_per_m2": 1.52, "asymmetry": 0.47}, "C6": {"Vzz_1e21_V_per_m2": -2.83, "asymmetry": 0.77}, "C7": {"Vzz_1e21_V_per_m2": 1.14, "asymmetry": 0.63}, "O1": {"Vzz_1e21_V_per_m2": 21.2, "asymmetry": 0.93, "isotope": "17O", "quadrupole_coupling_size_MHz": 13.1, "highest_NQR_line_MHz": 3.5}, "O2": {"Vzz_1e21_V_per_m2": 21.1, "asymmetry": 0.94, "isotope": "17O", "quadrupole_coupling_size_MHz": 13.0, "highest_NQR_line_MHz": 3.48}, "O3": {"Vzz_1e21_V_per_m2": 21.9, "asymmetry": 0.74, "isotope": "17O", "quadrupole_coupling_size_MHz": 13.6, "highest_NQR_line_MHz": 3.75}, "N1": {"Vzz_1e21_V_per_m2": -5.43, "asymmetry": 0.49, "Vzz_axis": "at 62° to its shortest bond (to C)", "isotope": "14N", "quadrupole_coupling_size_MHz": 2.68, "highest_NQR_line_MHz": 2.34}, "N2": {"Vzz_1e21_V_per_m2": -4.73, "asymmetry": 0.76, "Vzz_axis": "at 89° to its shortest bond (to N)", "isotope": "14N", "quadrupole_coupling_size_MHz": 2.34, "highest_NQR_line_MHz": 2.2}, "N3": {"Vzz_1e21_V_per_m2": -4.62, "asymmetry": 0.81, "Vzz_axis": "at 55° to its shortest bond (to C)", "isotope": "14N", "quadrupole_coupling_size_MHz": 2.29, "highest_NQR_line_MHz": 2.18}, "N4": {"Vzz_1e21_V_per_m2": 9.08, "asymmetry": 0.87, "Vzz_axis": "at 58° to its shortest bond (to C)", "isotope": "14N", "quadrupole_coupling_size_MHz": 4.49, "highest_NQR_line_MHz": 4.34}, "N5": {"Vzz_1e21_V_per_m2": 0.46, "asymmetry": 0.88, "Vzz_axis": "towards a neighbouring O", "isotope": "14N", "quadrupole_coupling_size_MHz": 0.226, "highest_NQR_line_MHz": 0.219}, "H1": {"Vzz_1e21_V_per_m2": 2.75, "asymmetry": 0.08, "isotope": "2H", "quadrupole_coupling_size_MHz": 0.19, "highest_NQR_line_MHz": 0.146}, "H2": {"Vzz_1e21_V_per_m2": 2.73, "asymmetry": 0.06, "isotope": "2H", "quadrupole_coupling_size_MHz": 0.189, "highest_NQR_line_MHz": 0.144}, "H3": {"Vzz_1e21_V_per_m2": 2.78, "asymmetry": 0.06, "isotope": "2H", "quadrupole_coupling_size_MHz": 0.192, "highest_NQR_line_MHz": 0.147}, "H4": {"Vzz_1e21_V_per_m2": 2.71, "asymmetry": 0.02, "isotope": "2H", "quadrupole_coupling_size_MHz": 0.187, "highest_NQR_line_MHz": 0.141}, "H5": {"Vzz_1e21_V_per_m2": 2.77, "asymmetry": 0.04, "isotope": "2H", "quadrupole_coupling_size_MHz": 0.192, "highest_NQR_line_MHz": 0.146}, "H6": {"Vzz_1e21_V_per_m2": 2.7, "asymmetry": 0.04, "isotope": "2H", "quadrupole_coupling_size_MHz": 0.186, "highest_NQR_line_MHz": 0.142}, "H7": {"Vzz_1e21_V_per_m2": 2.84, "asymmetry": 0.04, "isotope": "2H", "quadrupole_coupling_size_MHz": 0.196, "highest_NQR_line_MHz": 0.149}, "H8": {"Vzz_1e21_V_per_m2": 2.75, "asymmetry": 0.03, "isotope": "2H", "quadrupole_coupling_size_MHz": 0.19, "highest_NQR_line_MHz": 0.144}}}, "structure": {"cell": {"a": 4.828, "b": 9.509, "c": 10.373, "alpha": 103.48, "beta": 101.58, "gamma": 97.95}, "sites": [["Ag", "2i", 0.1575, 0.4451, 0.3955], ["C", "2i", 0.0751, 0.2719, 0.6162], ["C", "2i", 0.0291, 0.7712, 0.1498], ["C", "2i", 0.1257, 0.1361, 0.7851], ["C", "2i", 0.1279, 0.6599, 0.2045], ["C", "2i", 0.2465, 0.0178, 0.8323], ["C", "2i", 0.3117, 0.1597, 0.4885], ["C", "2i", 0.29, 0.5575, 0.1338], ["O", "2i", 0.3345, 0.7066, 0.8835], ["O", "2i", 0.2764, 0.1906, 0.1606], ["O", "2i", 0.4088, 0.6401, 0.6799], ["N", "2i", 0.0746, 0.6384, 0.321], ["N", "2i", 0.1696, 0.1604, 0.666], ["N", "2i", 0.1672, 0.2724, 0.5033], ["N", "2i", 0.32, 0.0874, 0.5835], ["N", "2i", 0.4895, 0.7203, 0.8028], ["H", "2i", 0.0702, 0.7837, 0.0538], ["H", "2i", 0.1337, 0.9103, 0.7641], ["H", "2i", 0.2235, 0.0225, 0.9351], ["H", "2i", 0.1581, 0.4463, 0.0997], ["H", "2i", 0.4736, 0.0284, 0.8303], ["H", "2i", 0.3446, 0.5899, 0.0467], ["H", "2i", 0.4153, 0.1305, 0.4057], ["H", "2i", 0.4849, 0.5513, 0.2051]], "relaxed_in": "r²SCAN+rVV10", "starting_structure": "a measured one from the Crystallography Open Database"}, "ground_state": {"method": "r²SCAN+rVV10", "program": "dft", "energy_above_hull_meV_per_atom": 370, "magnetic_order": "none"}, "notes_on_the_results": {"notes": ["By Löwdin's projections, N1's p orbital along the axis of Vzz holds 1.54 electrons, and the two across it 1.21 each on average; N2's p orbital along the axis of Vzz holds 1.42 electrons, and the two across it 1.16 each on average; N4's p orbital along the axis of Vzz holds 0.96 electrons, and the two across it 1.41 each on average. These counts move charge from anions to cations, so they compare only between sites with like neighbours, and to about 0.03 electron. In our tests such counts followed large changes of a gradient, but not always those of about 10%.", "Where the asymmetry is near 1, Vzz's sign and axis say little.", "The remaining notes are on the crystal's structure and ground state.", "The crystal's relaxation moved far from the starting structure.", "Its volume ends 7% smaller than in the measured structure from which it began. The calculation leaves out thermal and zero-point expansion."]}, "run_times": {"this_property": ["r²SCAN+rVV10 single point with electric field gradients (48 atoms, 96 k-points): 29 s on 16 vCPUs (Intel Xeon).", "r²SCAN+rVV10 single point (48 atoms, 96 k-points): 52 s on 16 vCPUs (Intel Xeon).", "Together these used 22 vCPU-minutes."]}}